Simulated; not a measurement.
{"formula": "Ag2In2Se3S", "space_group": "C2", "property": "point defect", "of": {"defect": "In on Ag's site"}, "method": {"name": "HSE06 supercell at one k-point, with the atoms held where r²SCAN+rVV10 left them after a search in PBEsol, and corrected for its size", "program": "VASP 6.6.1, with our DFT code for the band gap and the permittivities, and pydefect 0.10.1 for the correction", "known_error": "This sort of defect wasn't checked systematically, but donors' levels deeper than 0.1 eV were 0.3 eV from measured ones on average, and anion vacancies' 0.5 eV."}, "notes": ["Charges from +2 to 0 were calculated, in a supercell of 48 atoms whose images lie 11.3 Å apart. There, at one mean-value k-point, away from Γ, VASP relaxed ten defect structures with PBEsol, and then, with r²SCAN+rVV10, the best at each charge that the defect held. A relaxation stops, often at its first step in the second functional, once it is predicted to gain under 4 meV more in the first or 8 meV in the second, and that gain is counted. One that runs out of steps may have up to 50 meV left. The size correction (after Kumagai and Oba) uses a static permittivity of 10.5 to 11.5 by axis.", "A shallow level's depth isn't the hybrid's own, since the model takes its mass and permittivity from the study in r²SCAN.", "The remaining notes are on the crystal's structure and ground state.", "r²SCAN+rVV10 puts Cu's and Ag's filled d levels too high, so such a compound's gap is typically 0.6 to 1.1 eV too narrow, and can close."], "caution": "Some of these results are doubtful; see the notes after them.", "values": {"host_band_gap_eV": 1.17, "stable_charges": [2, 1, 0], "further_charges_may_be_stable": true, "transition_levels": [{"charges": "+2/+1", "above_valence_band_eV": 1.11, "below_conduction_band_eV": 0.05, "kind": "shallow donor"}, {"charges": "+1/0", "above_valence_band_eV": 1.15, "below_conduction_band_eV": 0.01, "kind": "shallow donor"}]}, "structure": {"cell": {"a": 13.032, "b": 6.131, "c": 5.966, "beta": 117.44}, "sites": [["Ag", "4c", 0.1118, 0, 0.8065], ["In", "4c", 0.1266, 0.5084, 0.3721], ["Se", "2a", 0, 0.7637, 0], ["Se", "4c", 0.2403, 0.2386, 0.2365], ["S", "2b", 0, 0.292, 0.5]], "relaxed_in": "r²SCAN+rVV10", "starting_structure": "a calculated one, made by putting other elements into a structure from the Materials Project or the Crystallography Open Database and relaxing it with the learned potential PET-OMat"}, "ground_state": {"method": "r²SCAN+rVV10", "program": "our DFT code", "energy_above_hull_meV_per_atom": 2, "magnetic_order": "none"}, "notes_on_the_results": {"notes": ["VASP then ran HSE06 on three of the defect's structures and on the perfect cell, with the atoms held. Those are the states that were stable in r²SCAN or might become so, and the hybrid hasn't tested any other charge. The valence-band top is the perfect cell's highest level, moved by r²SCAN's step from its k-point to the true top, and the gap of 1.2 eV is HSE06's by our DFT code.", "As the Fermi level rises through the gap, the defect's charge goes from +2 to +1, then 0. (+2/+1) is shallow: no deeper state of its electron was found, and a hydrogen-like model with a calculated band mass of 0.12 free-electron masses binds it by roughly 0.054 eV. (+1/0) is shallow: no deeper state of its electron was found, and a hydrogen-like model with a calculated band mass of 0.12 free-electron masses binds it by roughly 0.013 eV. No negative state was found to be stable in the gap.", "Counting from the valence-band top, the study from r²SCAN+rVV10's energies, in the same gap, has (+2/+1) shallow, about 0.054 eV from the conduction-band bottom by a hydrogen-like model; (+1/0) shallow, about 0.013 eV from the conduction-band bottom by a hydrogen-like model.", "At a charge of +2, it has 1 S at 2.52 Å and 3 Se at 2.63 Å, where Ag had 1 S at 2.49 Å and 3 Se at 2.61 to 2.75 Å, and lies 0.3 Å off the site.", "No run was made at a negative charge, since the search stops where PBEsol shows no level of the defect's own for more electrons, so such a state isn't ruled out.", "Places off the site weren't searched at a charge of +2, and so small an ion may lie lower at one. Only the nearest neighbours are listed, so longer bonds may be left out."]}, "run_times": {"this_property": ["Our DFT code, r²SCAN single point, 2 runs (8 atoms): 6 s (50 k-points) and 24 s (200 k-points) on 4 vCPUs (AMD EPYC).", "Our DFT code, r²SCAN single point with band energies (8 atoms, 135 k-points, bands at 179 k-points): 15 s on 16 vCPUs (AMD EPYC).", "Our DFT code, r²SCAN single point with band energies, 2 runs (8 atoms): 18 s (135 k-points, bands at 5 k-points) and 23 s (5×5×5 k-mesh, bands at 4 k-points) on 4 vCPUs (AMD EPYC).", "Our DFT code, HSE06 single point (8 atoms, 75 k-points): 78 s on 16 vCPUs (AMD EPYC).", "Our DFT code, r²SCAN DFPT Γ-point phonons, permittivity and Born charges with their ground state (8 atoms, 200 k-points, further k-points of its own for the field's response): 2.3 min on 16 vCPUs (AMD EPYC).", "pydefect, finite-size charge corrections, 9 runs: 2 to 4 s each on 4 vCPUs (AMD EPYC), summing to 27 s.", "Its runs, timed or not, include those on the perfect crystal, and the semilocal search for the defect's structures."]}}